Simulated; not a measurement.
{"formula": "Li5YS4", "space_group": "Immm", "property": "relaxed structure and formation energy", "method": {"name": "r²SCAN", "program": "dft", "known_error": "On compounds other than oxides and halides in our tests, it missed measured formation enthalpies by 0.06 eV per atom and volumes by 1.6% on average. Its competing phases and elements may have used any of our builds. Put on one zero, their energies agreed within 0.13 meV per atom in nine of ten, but about one magnetic run in fifty ended in another state."}, "notes": ["A learned potential took the relaxation's first steps, and DFT finished it. No distortion of lower symmetry was looked for, except any that an order of spins or orbitals brings, so the crystal may be unstable against one.", "The hull is built from a list of measured and predicted phases of these elements, in the same method. Most of those were relaxed by a learned potential and then loosely by DFT, which in a few left the potential's cell as it was.", "In our tests the cohesive energies of 22 transition metals missed by 0.4 eV per atom on average, and a compound carries its elements' errors in proportion.", "A label such as Li1 counts that element's sites, in the structure's order.", "The formation energy is relative to bcc Li, hcp Y (ferromagnetic in r²SCAN, unlike the real metal; the moments lower that metal by about 40 meV per Y atom) and orthorhombic S₈.", "Our list of phases has no other structure of this formula, so none was compared.", "The gap in r²SCAN is typically 20 to 30% too narrow, by our tests."], "values": {"formation_energy_eV_per_atom": -1.711, "energy_above_hull_meV_per_atom": 44, "cohesive_energy_eV_per_atom": 4.09, "band_gap_eV": 2.82, "gap_is_direct": false, "least_direct_gap_eV": 2.92, "density_g_per_cm3": 2.26, "volume_Å3_per_atom": 18.48, "magnetic_order": "none", "dimensions_of_bonding": 3, "is_polar": false, "nearest_neighbours_Å": {"Li–S": 2.42, "Y–S": 2.7}, "neighbours": {"Li1": "4 S at 2.57 Å [LiS₄ square, angles 81 to 99°]", "Li2": "4 S (1 at 2.42, 2 at 2.50 and 1 at 2.53 Å) [LiS₄ tetrahedron, angles 103 to 118°]", "Y": "6 S (4 at 2.70 and 2 at 2.80 Å) [YS₆ octahedron]", "S1": "4 Li (2 at 2.42 and 2 at 2.57 Å) and 2 Y at 2.70 Å", "S2": "6 Li (4 at 2.50 and 2 at 2.53 Å) and 1 Y at 2.80 Å"}, "shortest_distances_of_other_pairs_Å": {"Li–Li": 2.78, "Li–Y": 3.43, "Y–Y": 3.9}, "lowest_mixture_of_other_formulas": [{"formula": "Li2S", "space_group": "Fm-3m", "share_of_atoms": 0.6, "formation_energy_eV_per_atom": -1.511, "structure_is_from": "the Materials Project"}, {"formula": "LiYS2", "space_group": "R-3m", "share_of_atoms": 0.4, "formation_energy_eV_per_atom": -2.123, "structure_is_from": "the Materials Project"}], "energy_above_that_mixture_meV_per_atom": 44}, "structure": {"cell": {"a": 3.898, "b": 7.082, "c": 13.389}, "sites": [["Li", "2a", 0, 0, 0], ["Li", "8l", 0, 0.2126, 0.3214], ["Y", "2d", 0.5, 0, 0.5], ["S", "4h", 0, 0.2643, 0.5], ["S", "4j", 0.5, 0, 0.2909]], "relaxed_in": "r²SCAN", "before_relaxation": {"source": "a calculated one from the Alexandria database", "space_group": "Immm", "cell": {"a": 3.91, "b": 7.096, "c": 13.478}, "sites": [["Li", "2a", 0, 0, 0], ["Li", "8l", 0, 0.2125, 0.3217], ["Y", "2d", 0.5, 0, 0.5], ["S", "4h", 0, 0.2653, 0.5], ["S", "4j", 0.5, 0, 0.2912]]}}, "notes_on_the_results": {"notes": ["Through its 4 S, Li1 shares edges with 2 Li and 2 Y, and corners with 8 Li (Li–S–Li 96°) and 4 Y. Through its 4 S, Li2 shares edges with 3 Li and 2 Y, and corners with 12 Li (Li–S–Li 96 to 163°) and 1 Y. Through its 6 S, Y shares edges with 10 Li and 2 Y, and corners with 8 Li.", "The relaxed crystal is itself among the listed phases, one from Alexandria.", "No moments survive from a start with parallel spins.", "The band gap is indirect, from a point near k = (0.15, 0, 0) to the zone-boundary point k = (0, 0, 1). The least direct gap lies at Γ. Here k is in the reciprocal axes of the conventional cell."]}, "run_times": {"relaxation_and_ground_state": ["The learned potential PET-MAD, first guess at the structure, which DFT may not use (10 atoms): 15 s on 4 vCPUs (Intel Xeon).", "r²SCAN single point, 2 runs (10 atoms): 5 s (48 k-points, spin-polarised) and 5 s (240 k-points) on 4 vCPUs (Intel Xeon 6975P-C).", "r²SCAN relaxation (10 atoms, 48 k-points, 5 steps): 7 s on 4 vCPUs (Intel Xeon 6975P-C).", "r²SCAN single point with band energies, 2 runs (10 atoms, 48 k-points): 6 s (bands at 15 k-points) and 11 s (bands at 74 k-points) on 4 vCPUs (AMD EPYC).", "Together these used 3.3 vCPU-minutes."]}}